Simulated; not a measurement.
{"formula": "CeMn2UO8", "space_group": "I-4", "property": "Bader charges", "method": {"name": "r²SCAN+U (U = 1 eV on Ce, 1.7 eV on Mn and 1 eV on uranium), with Bader's analysis of the density", "program": "our DFT code", "known_error": "In our tests on over 100 crystals, our DFT code's and VASP's mean charges of an element differed by 0.01 e in the median, and by about 0.3 e at most, in perchlorates, where our DFT code's match a calculation with all the electrons."}, "notes": ["A Bader charge is not an oxidation state: in a salt it's usually smaller, and in an alloy it also counts how the atoms share the space.", "Our own script averages the atoms' charges, and gives any maximum of the density on a bond between two like atoms of a non-metal or metalloid to those atoms.", "The values leave out spin–orbit coupling.", "The remaining notes are on the crystal's structure and ground state.", "In our tests on oxides, the gap in r²SCAN with a U missed measured ones by 0.5 eV on average, and was about as often too wide as too narrow.", "r²SCAN+U can choose the wrong magnetic order, or give one to a crystal that really has none."], "structure": {"cell": {"a": 5.205, "c": 10.812}, "sites": [["Ce", "2a", 0, 0, 0], ["Mn", "2b", 0, 0, 0.5], ["Mn", "2c", 0, 0.5, 0.25], ["U", "2d", 0, 0.5, 0.75], ["O", "8g", 0.1648, 0.2837, 0.5743], ["O", "8g", 0.1864, 0.7821, 0.1869]], "relaxed_in": "r²SCAN+U (U = 1 eV on Ce, 1.7 eV on Mn and 1 eV on uranium)", "starting_structure": "a calculated one from the Alexandria database"}, "values": {"mean_charges_e": {"Ce": 2.46, "Mn": 1.83, "U": 3.07, "O": -1.15}, "mean_basin_volumes_Å3": {"Ce": 14.7, "Mn": 9.3, "U": 13.4, "O": 12.5}}, "ground_state": {"method": "r²SCAN+U", "program": "our DFT code", "energy_above_hull_meV_per_atom": 155, "magnetic_order": "ferromagnetic"}, "run_times": {"this_property": ["Our DFT code, r²SCAN+U single point with Bader charges (12 atoms, 256 k-points, spin-polarised): 4.2 min on 4 vCPUs (Intel Xeon)."]}}